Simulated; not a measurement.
{"formula": "Sc4Bi2AsTe", "space_group": "P2/m", "property": "Bader charges", "method": {"name": "r²SCAN+rVV10, with Bader's analysis of the density", "program": "our DFT code", "known_error": "In our tests on over 100 crystals, our DFT code's and VASP's mean charges of an element differed by 0.01 e in the median, and by about 0.3 e at most, in perchlorates, where our DFT code's match a calculation with all the electrons."}, "notes": ["Sites are numbered by element in the order of the structure's list, and are given only where an element's atoms differ by 0.05 e or more.", "A Bader charge is not an oxidation state: in a salt it's usually smaller, and in an alloy it also counts how the atoms share the space.", "Our own script averages the atoms' charges, and gives any maximum of the density on a bond between two like atoms of a non-metal or metalloid to those atoms.", "Electrons between the atoms, as in an electride, count as an atom's unless the density has a maximum there.", "The values leave out spin–orbit coupling."], "values": {"mean_charges_e": {"Sc": 1.57, "Bi": -1.52, "As": -1.84, "Te": -1.41}, "charges_of_unlike_sites_e": {"Bi1": -1.57, "Bi2": -1.47}, "mean_basin_volumes_Å3": {"Sc": 12.2, "Bi": 39.0, "As": 33.2, "Te": 37.0}}, "structure": {"cell": {"a": 7.121, "b": 4.095, "c": 7.15, "beta": 109.14}, "sites": [["Sc", "2m", 0.2297, 0, 0.7305], ["Sc", "2n", 0.2372, 0.5, 0.2602], ["Bi", "1a", 0, 0, 0], ["Bi", "1e", 0.5, 0.5, 0], ["As", "1f", 0, 0.5, 0.5], ["Te", "1g", 0.5, 0, 0.5]], "relaxed_in": "r²SCAN+rVV10", "starting_structure": "a calculated one from the Alexandria database"}, "ground_state": {"method": "r²SCAN+rVV10", "program": "our DFT code", "energy_above_hull_meV_per_atom": 65, "magnetic_order": "none"}, "run_times": {"this_property": ["Our DFT code, r²SCAN+rVV10 single point with Bader charges (8 atoms, 420 k-points): 18 s on 16 vCPUs (AMD EPYC)."]}}